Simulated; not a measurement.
{"formula": "Mo2Mn4Ga3C3", "space_group": "C2/c", "property": "magnetic ground state among collinear orders", "method": {"name": "r²SCAN", "program": "dft", "known_error": "On metals of V to Ni other than oxides and halides in our tests, it told rightly whether a magnet has a net moment or is an antiferromagnet in 82 of 96, made strong magnets' net moments 14% too large on average, and gave moments to 13 of 22 that have no magnetic order. Its competing phases and elements may have used any of our builds. Put on one zero, their energies agreed within 0.13 meV per atom in nine of ten, but about one magnetic run in fifty ended in another state."}, "notes": ["The moments are spins alone, and a site's is that within a sphere whose radius is about 0.4 of its atom's shortest bond.", "A label such as Mn1 counts that element's sites, in the structure's order.", "Moments that are too large can reverse the polarisation's sign, as they do in iron.", "In our tests r²SCAN made most magnetic metals' net moments too large, a few by over half. A weak moment can be several times too large, and even a large one may not be real."], "caution": "Some of these results are doubtful; see the notes after them.", "structure": {"cell": {"a": 8.944, "b": 5.17, "c": 13.129, "beta": 103.26}, "sites": [["Mo", "8f", 0.0563, 0.0857, 0.9128], ["Mn", "8f", 0.1119, 0.4188, 0.0887], ["Mn", "8f", 0.2193, 0.4139, 0.4113], ["Ga", "4e", 0, 0.5669, 0.25], ["Ga", "8f", 0.175, 0.0911, 0.2499], ["C", "4c", 0.25, 0.25, 0], ["C", "8f", 0.0847, 0.2534, 0.5002]], "relaxed_in": "r²SCAN", "starting_structure": "a calculated one from the Open Quantum Materials Database"}, "values": {"magnetic_order": "ferromagnetic", "kind_of_order_is_decided_in_this_method": true, "net_moment_μB_per_formula_unit": 11.58, "magnetisation_T": 0.91, "site_moments_μB": {"Mo": 0.05, "Mn1": 2.82, "Mn2": 2.82, "Ga1": -0.09, "Ga2": -0.09, "C1": -0.13, "C2": -0.17}, "spin_polarisation_at_fermi_level_percent": -12, "list_of_orders": [{"order": "parallel spins", "energy_meV_per_magnetic_atom": 0}, {"order": "spins opposed in none of the Mn1–Mn1 pairs at 2.83 Å, none of the Mn2–Mn2 pairs at 2.83 Å, none of the Mn1–Mn2 pairs at 2.85 Å and all of the other Mn1–Mn2 pairs at 4.12 Å", "energy_meV_per_magnetic_atom": 35}, {"order": "spins opposed in all of the Mn1–Mn1 pairs at 2.83 Å, all of the Mn2–Mn2 pairs at 2.83 Å, none of the Mn1–Mn2 pairs at 2.85 Å and none of the other Mn1–Mn2 pairs at 4.12 Å", "energy_meV_per_magnetic_atom": 35}]}, "ground_state": {"method": "r²SCAN", "program": "dft", "energy_above_hull_meV_per_atom": 45}, "notes_on_the_results": {"notes": ["By their coarse meshes of k-points, the list's energies can be several meV off.", "The polarisation is averaged over about 0.1 eV, and is negative since it favours the minority spin.", "This is the lowest state found from 18 collinear starts. The list's distances and energies, per Mn, are from rougher runs with fewer k-points, on the structure relaxed from parallel spins. With the two compared states relaxed and with the full k-points, the best other state (spins opposed in all of the Mn1–Mn1 pairs at 2.83 Å, all of Mn2–Mn2 at 2.83 Å, none of Mn1–Mn2 at 2.85 Å and none of other Mn1–Mn2 at 4.12 Å) lies 11.2 meV per Mn higher. The list leaves out further states, from +41 up.", "The best other state, which lay at +35 meV per Mn in the rougher runs, has relaxed into a structure that differs from the ground state's by a strain of up to 1.6% and shifts of up to 0.13 Å. A start with parallel spins that is relaxed from there reaches no clearly lower form."]}}